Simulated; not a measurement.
{"fragment": "Al(N(CH3)2)3", "formula": "AlC6H18N3", "covered_by": "Me-amd*, 4 in the cell, or 2.0 a nm²", "abbreviations": {"Me-amd": "N,N'-dimethylacetamidinate, C4H9N2"}, "face": "Al₃Sc(111)", "about": "Part of a network of reactions for the thermal atomic layer deposition of Al3Sc on itself. The slab was cut from the crystal at rev-vdW-DF2's lattice (a = 4.094 Å), and is 7.3 Å thick, with its lowest 50% of atoms held and Al and Sc outermost. In rev-vdW-DF2 it had the lowest surface energy of 9 endings of 5 low-index faces that aren't polar, each in its smallest cell, at chemical potentials midway between those of the film's equilibria with its two neighbouring solids. In rev-vdW-DF2's tests of this slab with Cl, CO and an adatom, a finer k-mesh than the energies' moved an energy of adsorption by up to 0.03 eV (2.3%), a wider cell (where the site was the same) by 0.04 eV (2.8%), and more held layers by 0.11 eV (7.6%), where the percentages are of those energies' mean size.", "method": "Plane-wave PAW DFT in our DFT code. rev-vdW-DF2 made the structures and vibrations, from starts that learned potentials proposed, and r²SCAN+rVV10, optB88-vdW and RPBE are single points on those structures. optB88-vdW is close kin to rev-vdW-DF2, so their agreement shows little. RPBE has no dispersion, so it binds large fragments too weakly, to the slab and to each other. A star marks what is adsorbed. Energies are electronic, with no zero-point energy unless they say so. PET-MAD ran with D3 dispersion. The slab is Al84Sc28, with its lowest 56 atoms held, in a cell of 2.03 nm² by 30 Å, with a dipole correction. Its k-mesh is 2×2 shifted for structures and 2×2 shifted for energies, which are extrapolated from a Gaussian smearing of 0.2 eV. Each energy had a search for lower electronic states. rev-vdW-DF2's also tested for a magnet, and the other methods have spin only where it found one. In a bond or a structure the slab's atoms are marked (s) and the layer's (l), and z is from the slab's highest atom under the layer alone. Atoms count as bonded within 1.22 times the sum of their covalent radii plus 0.1 Å, and hollows of different stacking aren't told apart. Wavenumbers are with the slab held still, so by the reduced mass the stretch of a bond to one of its atoms is too low, by up to about half where that atom is much the lighter. The layer is held still too, so the stretch of a heavy atom's bond to one of its light atoms can be several times too low. The layer's copies are spectators, and whatever the equation names is added to them. Every structure has that same count, which stay whole on the slab but are arranged anew, and its energy is taken against the layer alone, as its own search arranged it, which needn't be the lowest way. What is added can squeeze the spectators into the rest of a small cell, which can cost more than on a wide face at this coverage. Only a metal atom that is added, bare or in a complex, may bond to spectators, and not if one of its ligands is their like. Any other bond to one counts as another species, and so as another step. Whether such a layer would form, or last at a process's temperature, isn't tested here.", "the_layer_alone_in_rev-vdW-DF2": {"copies_by_their_bonds": {"C to 1 Al and 1 Sc; N to 1 Al and 1 Sc (×2)": 3, "N to 1 Al; N to 1 Sc": 1}}, "known_errors": ["Against 9 binding energies of H, O and small molecules on Ru, Rh and Ir, derived from measurements, the mean absolute error was 0.33 eV (29% of the mean size) in rev-vdW-DF2, 0.49 (43%) in r²SCAN+rVV10, 0.33 (29%) in optB88-vdW and 0.29 (25%) in RPBE. In rev-vdW-DF2, all of them were too strong. RPBE's error is mostly that of NH₃ and two alkanes, which it binds too weakly or not at all. In rev-vdW-DF2, 7 differences between them of over 0.2 eV (0.61 on average) were 25% off, and 100% had the right sign. So rev-vdW-DF2 missed our pass mark (0.2 eV and 25%, with differences under 50% off and 85% right in sign). Trends between faces are barely tested. No measured case had a halogen, a precursor or a large ligand, or was on Mo or a compound.", "In all 26 whole reactions that were checked against tabulated enthalpies (of metal halides, carbonyls and RuO₄), all four methods put the way from the gaseous precursor to the film too far uphill, by a mean 1.6 to 1.9 eV a molecule (47% to 57% of the mean size). Their spread doesn't show this error, and how it's shared among the steps is unknown.", "That check is of clean faces. Among spectators only two values were checked, water's binding among O on Ru and CO's barrier to burning among O on Rh (with 0.44 of a layer, against the measured 0.5), and the mean absolute error was 0.18 eV (20% of the mean size) in rev-vdW-DF2, 0.33 (37%) in r²SCAN+rVV10, 0.18 (21%) in optB88-vdW and 0.27 (30%) in RPBE. These are too few for a pass.", "A lower arrangement may exist. A fragment that is no step's reactant has seldom had such a start.", "Of 161 random states and tops on covered faces, a search twice as long from another seed found one lower by over 0.1 eV for 29 (18%), by 1.12 eV at most, and only a higher one for 25. It found one for 1 of the 2 that had none.", "In 14 random cases with no spin in the narrower cells, VASP's r²SCAN+rVV10 gave the saddles' heights over their two ends within 0.008 eV of this program's on average (1.0% of their mean size), and 0.04 eV at worst."], "search": "The learned potential PET-MAD relaxed 56 starts, and then 32 changes to the lowest. The starts brought the free molecule down onto the layer or into a hole in it, or took its poses from the clean face, so a lower form may lie behind a barrier. Another learned potential relaxed the lowest again. DFT relaxed 5 of the proposed structures.", "reaction": "Al(N(CH3)2)3(g) → Al(N(CH3)2)3*", "its_energy_eV": {"covered": {"rev-vdW-DF2": -1.56, "r²SCAN+rVV10": -1.68, "optB88-vdW": -1.79, "RPBE": 1.24, "range": "3.03 eV, 193% of their mean size (0.23 eV without RPBE)", "signs": "differ, but only by RPBE's"}, "clean": {"rev-vdW-DF2": -2.03, "r²SCAN+rVV10": -2.13, "optB88-vdW": -2.14, "RPBE": -0.32}}, "rise_from_the_clean_face_eV": {"rev-vdW-DF2": 0.47, "r²SCAN+rVV10": 0.45, "optB88-vdW": 0.34, "RPBE": 1.56, "range": "1.22 eV, 173% of their mean size (0.13 eV without RPBE)", "signs": "agree"}, "entrance": "PET-MAD pressed the molecule through the layer onto the slab and lifted it off in several ways, and DFT relaxed only the highest point of the lowest one or two, with the height of its centre held and springs that keep its bonds from stretching far, which can raise it. A point whose layer then moved by over 0.8 Å is passed over, so the easiest way in may be lower. It lay 6.1 Å from the slab, and at -0.11 eV against the free molecule in rev-vdW-DF2. So no clear barrier over the gas was seen, but the potential may hide one further in. The layer moved by up to 0.4 Å in that relaxation, so a point further in may lie higher.", "in_rev-vdW-DF2": {"bonded": "Al to 2 Al and 1 Sc; N to 1 Sc; N to 1 Al", "bonded_on_the_clean_face": "Al to 2 Al and 1 Sc; N to 1 Sc; N to 1 Al", "bonds_to_the_slab_Å": {"Al1–Al(s)": [2.76, 2.9], "Al1–Sc(s)": [2.96], "N6–Sc(s)": [2.42], "N24–Al(s)": [2.07]}, "own_bonds_Å": {"Al1–N6": 1.91, "C2–N6": 1.47, "N6–C7": 1.47, "Al1–N15": 1.83, "C11–N15": 1.44, "N15–C16": 1.45, "Al1–N24": 1.95, "C20–N24": 1.47, "N24–C25": 1.47}, "bader_charge_e": -0.74, "bader_charges_e": {"Al1": 1.88, "C2": 0.32, "N6": -1.38, "C7": 0.3, "C11": 0.36, "N15": -1.38, "C16": 0.36, "C20": 0.3, "N24": -1.5, "C25": 0.31}, "work_function_eV": {"the_layer_alone": 3.23, "with_it": 3.19}, "to_the_nearest_spectators_Å": ["H10–H(l) 1.99", "H8–H(l) 2.07", "H28–H(l) 2.25"], "structure_Å": "Al1 0.00 0.00 2.23; C2 0.62 2.90 2.79; H3 0.21 3.91 2.61; H4 1.61 2.87 2.32; H5 0.74 2.78 3.89; N6 -0.29 1.89 2.23; C7 -1.62 2.16 2.80; H8 -2.00 3.13 2.44; H9 -1.59 2.18 3.90; H10 -2.33 1.39 2.49; C11 -1.35 -2.17 3.66; H12 -1.48 -2.54 2.63; H13 -0.70 -2.90 4.20; H14 -2.34 -2.20 4.16; N15 -0.79 -0.84 3.64; C16 -0.65 -0.31 4.98; H17 -0.17 0.69 4.97; H18 -1.63 -0.20 5.50; H19 -0.02 -0.96 5.63; C20 2.09 -1.77 2.75; H21 3.11 -2.14 2.51; H22 1.36 -2.46 2.30; H23 1.96 -1.79 3.85; N24 1.91 -0.40 2.23; C25 2.85 0.47 2.95; H26 3.88 0.05 2.88; H27 2.59 0.55 4.02; H28 2.87 1.46 2.50; Sc(s) -0.29 1.69 -0.19; Al(s) -0.91 -1.13 -0.12; Al(s) 2.03 -0.20 0.17; H(l) -3.85 0.41 3.32; H(l) -1.89 5.19 2.38; H(l) 4.99 2.12 2.15"}, "run_times": ["a search for a fragment's layers with the learned potential PET-MAD (247 atoms): 7,625 s on 16 vCPUs (AMD EPYC).", "anneals by molecular dynamics, and relaxations with a learned potential, and not DFT (172 atoms): 114 s on one shared H100.", "relaxations with a learned potential, and not DFT, 2 runs (172 to 200 atoms): 2 to 3 s each on one shared H100.", "rev-vdW-DF2 relaxation of a slab in our DFT code, 9 runs (172 to 200 atoms): 332 to 665 s each on 16 vCPUs (AMD EPYC, Intel Xeon).", "rev-vdW-DF2 single point on a slab in our DFT code, with a search for lower electronic states, 7 runs (172 to 200 atoms): 64 to 484 s each on 16 vCPUs (AMD EPYC, Intel Xeon).", "a search for a fragment's poses with the learned potential PET-MAD (140 atoms): 1,860 s on 16 vCPUs (Intel Xeon).", "a search for a fragment's poses among spectators with the learned potential PET-MAD (200 atoms): 2,228 s on 16 vCPUs (AMD EPYC).", "r²SCAN+rVV10 single point on a slab in our DFT code, with a search for lower electronic states, 4 runs (172 to 200 atoms): 290 to 578 s each on 16 vCPUs (Intel Xeon).", "optB88-vdW single point on a slab in our DFT code, with a search for lower electronic states, 4 runs (172 to 200 atoms): 75 to 134 s each on 16 vCPUs (AMD EPYC, Intel Xeon).", "RPBE single point on a slab in our DFT code, with a search for lower electronic states, 4 runs (172 to 200 atoms): 41 to 101 s each on 16 vCPUs (AMD EPYC, Intel Xeon).", "rev-vdW-DF2 force constants of an adsorbate by finite differences in our DFT code, 5 runs (200 atoms): 1,351 to 2,282 s each on 16 vCPUs (AMD EPYC, Intel Xeon).", "rev-vdW-DF2 relaxation with a molecule's height held in our DFT code, with the learned potential PET-MAD choosing the steps, 2 runs (200 atoms): 264 to 555 s each on 16 vCPUs (AMD EPYC, Intel Xeon)."]}